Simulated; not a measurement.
{"formula": "AgCo(SeO3)2", "space_group": "Pna2_1", "property": "magnetic ground state among collinear orders", "method": {"name": "r²SCAN+U (U = 2.3 eV on Co)", "program": "dft", "known_error": "On oxides and halides with a U in our tests, it told rightly whether a magnet has a net moment or is an antiferromagnet in 158 of 184, missed measured ordered moments by 0.3 μB on average, and gave an order to 10 of 11 that really have none. Its competing phases and elements may have used any of our builds. Put on one zero, their energies agreed within 0.13 meV per atom in nine of ten, but about one magnetic run in fifty ended in another state."}, "notes": ["r²SCAN+U puts Cu's and Ag's filled d levels too high, so such a compound's gap is typically 0.8 to 1.5 eV too narrow, and can close."], "values": {"magnetic_order": "none", "kind_of_order_is_decided_in_this_method": true, "net_moment_μB_per_formula_unit": 0.0}, "structure": {"cell": {"a": 13.573, "b": 5.105, "c": 7.454}, "sites": [["Ag", "4a", 0.1201, 0.1116, 0], ["Co", "4a", 0.1262, 0.7902, 0.4891], ["Se", "4a", 0.0335, 0.3062, 0.6794], ["Se", "4a", 0.2158, 0.2707, 0.3016], ["O", "4a", 0.0141, 0.5889, 0.5608], ["O", "4a", 0.0409, 0.091, 0.5005], ["O", "4a", 0.0865, 0.7553, 0.2393], ["O", "4a", 0.1652, 0.8341, 0.7367], ["O", "4a", 0.2103, 0.4889, 0.4798], ["O", "4a", 0.2376, 0.9888, 0.4166]], "relaxed_in": "r²SCAN+U (U = 2.3 eV on Co)", "starting_structure": "a guess, made by putting other elements into another crystal's structure, and relaxing or resizing it with learned potentials"}, "ground_state": {"method": "r²SCAN+U", "program": "dft", "energy_above_hull_meV_per_atom": 12}, "notes_on_the_results": {"notes": ["This is the lowest state found from six collinear starts. With the two compared states relaxed and with the full k-points, this state lies 144 meV per Co below parallel spins. Of the final runs with clear moments, the lowest is antiferromagnetic, with moments of up to 3.0 μB, and lies 122 meV per Co above the ground state.", "A run that starts from free atoms' orbitals, with high parallel spins, ends instead in another insulating state with moments of 3.0 μB. That lies 51 meV per atom above the lowest state that a search of the orbitals finds, with both on a starting guess that a learned potential had relaxed and DFT hadn't."]}}